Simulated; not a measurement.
{"formula": "LaGe2", "space_group": "I4_1/amd", "property": "phonon-limited electrical resistivity", "method": {"name": "An attempt at harmonic phonons and their coupling to the electrons by linear response in r²SCAN, without spin–orbit coupling, and then at the Boltzmann equation, whose result our own script scales to the converged plasma energy", "program": "dft", "known_error": "In our tests, several metals that have been made had an imaginary phonon in PBEsol, and of the 48 that didn't, three had one in r²SCAN."}, "notes": ["The DFT code relaxed the crystal again in r²SCAN, where its volume is the same. Linear response gave its harmonic phonons and their coupling to the electrons, on a mesh that stands for a supercell 12 Å wide. The electrons' smearing of 0.4 eV, with which the phonons were calculated, can hide a weak charge-density wave. For the sums over the Fermi surface, the phonons and their coupling were interpolated onto a much denser mesh."], "caution": "Some of these results are doubtful; see the notes after them.", "structure": {"origin_choice": 2, "cell": {"a": 4.322, "c": 15.504}, "sites": [["La", "4a", 0, 0.75, 0.125], ["Ge", "8e", 0, 0.25, 0.2932]], "relaxed_in": "r²SCAN", "starting_structure": "a calculated one from the Materials Project"}, "values": {"resistivity_300K_microohm_cm": null}, "ground_state": {"method": "r²SCAN", "program": "dft", "energy_above_hull_meV_per_atom": 16, "magnetic_order": "none"}, "notes_on_the_results": {"notes": ["No value is given. In r²SCAN it has an imaginary harmonic phonon, of 3.0i meV at q = (0.2, 0, 1) in the reciprocal axes of the cell that is given. The crystal may distort, or be held by its atoms' own motion, or the functional may be wrong. A mode this small can also come from too few k-points. In that phonon, Ge has 84% of the atoms' mean square displacement and La 16%. That displacement is 56% in the plane of a and b and 44% along c. Of the mean square motion between Ge and its nearest neighbours (Ge), 3% is along the bonds and the rest across them. There were 2 runs, in which the phonons' mesh, the k-points and the Fermi surface's mesh stood for supercells of the following widths. At 12, 36 and 96 Å, some phonons came out imaginary between the calculated wavevectors, and λ was 0.76. At 15, 31 and 93 Å, a calculated phonon was imaginary, at 3.0i meV. The last run that gave numbers is the one at 12, 36 and 96 Å.", "The run's numbers follow all the same. They may be far off.", "By the Boltzmann equation, phonons give a perfect crystal 50.2 μΩ cm at 300 K, as the inverse of its mean conductivity. It is 58.8 in the plane of a and b, and 38.7 along c.", "Carriers, in r²SCAN: a plasma energy of 4.24 eV, 0.37 states per eV per atom at the Fermi level, and a root mean square speed of 0.67 × 10⁶ m/s. The plasma energy is a root mean square over directions. It is 3.97 in the plane of a and b, and 4.73 along c.", "Scattering: λ = 0.76, and λ_tr = 0.78 with each collision counted by how much it turns the current. Half of λ_tr comes from phonons under 9.4 meV. The lifetime, by Drude's formula, is 5.43 fs.", "In μΩ cm, the resistivity is 1207 λ_tr over the square of the plasma energy in eV, times 0.98 for how fully 300 K excites the phonons, and times 0.98 for the rest: the current favours the states that scatter least, and the bands change within kT of the Fermi level. With only the temperature and the phonons' excitation changed, as in Ziman's formula, it rises by 0.346% per K at 300 K, and falls to 10.3 μΩ cm at 77 K, where that formula errs high. Half of the resistivity at 77 K comes from phonons under 7.8 meV.", "The mean free path, weighted by the current, is 3.98 nm. A square wire 8 nm wide along c, the best of three directions at right angles, would have 51.8 μΩ cm, if its walls scatter every electron diffusely. Wires in other directions may differ: in our two tests on cubic metals, they gave up to 7% more in NiAl, and about twice as much in ReO₃.", "By Drude's formula, the resistivity is scaled from the plasma energy on the Fermi surface's mesh to the converged one. The mean free path isn't scaled, and its change with the mesh isn't given. With an eighth of the points on the mesh for the Fermi surface, the resistivity comes out within 1%, and the wire's differs by 1%. The full mesh's density of states is within 3% of the converged one. These numbers are from the run at 12, 36 and 96 Å. The phonons were calculated directly at none of the wavevectors that would double the primitive cell, so an instability there could be missed. The usual correction of the interpolated phonons, from a finer mesh of k-points, couldn't be had, so they are interpolated plainly, which can put λ a fifth or more off."]}, "run_times": {"this_property": ["r²SCAN single point, 2 runs (6 atoms): 4 s (64 k-points) and 33 s (800 k-points) on 4 vCPUs.", "r²SCAN relaxation, 2 runs (6 atoms, 4 steps): 15 s (800 k-points) and 17 s (243 k-points) on 4 vCPUs (Intel Xeon).", "r²SCAN DFPT electron–phonon coupling with its ground state, Boltzmann resistivity and Eliashberg equations (6 atoms, 243 k-points, 9-point q-mesh, 4,608-point fine k- and q-mesh): 22 min on 16 vCPUs (AMD EPYC).", "r²SCAN DFPT electron–phonon coupling with its ground state, Boltzmann resistivity and Eliashberg equations, stopped early after an imaginary phonon (6 atoms, 200 k-points, 25-point q-mesh): 49 s on 60 vCPUs (AMD EPYC).", "Together these used 6.8 vCPU-hours."]}}